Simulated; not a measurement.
{"formula": "V5Si3", "space_group": "I4/mcm", "property": "relaxed structure and ground state", "method": {"name": "BEEF-vdW", "program": "VASP 6.6.1", "in_general": "The crystal is relaxed with density functional theory in VASP, a plane-wave PAW code, using BEEF-vdW, a nonlocal van der Waals functional that was trained on molecules, solids and surfaces, with spin. DFT starts from a learned potential's guess (PET-MAD or PET-OMat) where that lies near the starting structure, and from the starting structure too where the guess goes far. A few collinear magnetic orders are tried wherever a moment survives, and the relaxation keeps the starting symmetry unless such an order lowers it. All this is at 0 K, for perfectly ordered crystals, without zero-point energy, spin–orbit coupling or a Hubbard U. VASP gives the energies, forces and stresses, and our own optimiser moves the atoms and the cell, with the stress corrected for the finite cutoff."}, "values": {"volume_Å3_per_atom": 13.02, "density_g_per_cm3": 5.4, "formation_energy_eV_per_atom": -0.579, "band_gap_eV": 0.0, "magnetic_order": "none"}, "structure": {"cell": {"a": 9.395, "c": 4.721}, "sites": [["V", "4b", 0, 0.5, 0.25], ["V", "16k", 0.0748, 0.2245, 0], ["Si", "4a", 0, 0, 0.25], ["Si", "8h", 0.1658, 0.6658, 0]], "relaxed_in": "BEEF-vdW", "starting_structure": "a measured one from the Crystallography Open Database", "before_relaxation": {"space_group": "I4/mcm", "cell": {"a": 9.429, "c": 4.756}, "sites": [["V", "4b", 0, 0.5, 0.25], ["V", "16k", 0.074, 0.223, 0], ["Si", "4a", 0, 0, 0.25], ["Si", "8h", 0.17, 0.67, 0]]}}, "measured": ["Measured at an unlisted temperature: a = 9.429 Å and c = 4.756 Å (Acta Chemica Scandinavica 9, 1107, 1955; COD 1539602). The relaxed volume is 1.4% smaller. In the measured cell, the relaxed fractional coordinates put every atom within 0.06 Å of its measured place."], "notes_on_the_results": {"notes": ["Relaxed V₅Si₃: space group I4/mcm, 16 atoms in the primitive cell, 13.02 Å³ per atom, 5.40 g/cm³", "Neighbours: V1 has 10 V (2 at 2.36 and 8 at 2.93 Å) and 4 Si at 2.50 Å. V2 has 6 Si at 2.48 to 2.71 Å and 9 V at 2.67 to 3.14 Å. Si1 has 2 Si at 2.36 Å and 8 V at 2.52 Å. Si2 has 10 V (2 at 2.48, 4 at 2.50 and 4 at 2.71 Å).", "Formation energy: −0.579 eV per atom, from bcc V (space group Im-3m) and Si (space group Fd-3m).", "Magnetism: no moments. No lower state came from starting with parallel or opposed spins.", "Band gap (BEEF-vdW): none, so it is a metal. The density of states at the Fermi level, averaged over about 0.1 eV, is 0.66 per eV per atom."]}, "run_times": {"this_calculation": ["VASP, BEEF-vdW single point, 9 runs: from 64 s (16 atoms, 160 k-points, light settings) to 15 min (32 atoms, 80 k-points, spin-polarised, light settings) on 32 vCPUs, summing to 33 min.", "The learned potential PET-OMat, finite-difference Hessian to precondition DFT's relaxation (16 atoms): 9 s on 4 vCPUs (AMD EPYC).", "VASP, BEEF-vdW relaxation (16 atoms, 160 k-points, 4 steps): 5.9 min on 32 vCPUs (AMD EPYC).", "VASP, BEEF-vdW single point with band energies (16 atoms, 320 k-points, bands at 82 k-points): 6.8 min on 32 vCPUs (AMD EPYC).", "Together these used 25 vCPU-hours."]}}